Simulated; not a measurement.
{"formula": "ZrOs", "space_group": "Pm-3m", "property": "plasma frequency and Fermi velocity", "method": {"name": "r²SCAN", "program": "The DFT code and BoltzTraP2 26.3.1", "known_error": "In our tests on 28 metals, its plasma frequencies missed the measured ones by 13% in the median and were mostly too high, most of all in the magnets Fe and FeSn, at 1.7 and 2.6 times the measured."}, "notes": ["BoltzTraP2 interpolated the bands from 489 irreducible k-points. The sums over the Fermi surface are at 300 K, without spin–orbit coupling. The plasma frequency is Drude's, unscreened. All electrons are taken to have one mean free path λ, which isn't calculated. Correlations that make electrons heavier are left out."], "structure": {"cell": {"a": 3.273}, "sites": [["Zr", "1a", 0, 0, 0], ["Os", "1b", 0.5, 0.5, 0.5]], "relaxed_in": "r²SCAN", "starting_structure": "a measured one from the Crystallography Open Database"}, "values": {"plasma_frequency_eV": 4.84, "rms_fermi_velocity_1e5_m_per_s": 9.32, "resistivity_times_mean_free_path_1e-16_ohm_m2": 19.8}, "ground_state": {"method": "r²SCAN", "program": "dft", "energy_above_hull_meV_per_atom": 0, "magnetic_order": "none"}, "run_times": {"this_property": ["r²SCAN single point with band energies, 5 runs (2 atoms, 1,372 k-points): from 4 s (bands at 85 k-points) to 6 s (bands at 320 k-points) on 4 vCPUs (AMD EPYC), summing to 26 s.", "BoltzTraP2, band interpolation and Boltzmann transport, 3 runs (2 atoms, 3 bands): from 7 s (85 irreducible k-points) to 8 s (489 irreducible k-points) on 4 vCPUs (AMD EPYC), summing to 23 s.", "Together these used 3.3 vCPU-minutes."]}}